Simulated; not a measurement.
{"series": "Guests put into the same voids of amorphous Cu₅₀Zr₅₀, in which only the guest changes", "guest": "Re", "host": "amorphous Cu₅₀Zr₅₀", "what": "One extra Re atom, put in turn into each cell's roomiest void and the roomiest that lies 4.5 Å or more from that, and the lowest way that was found out of the place in which it comes to rest. That can be the site of a host atom, which it has pushed away. These are single hops, often uphill or with neighbours moving too, and not a path across the film.", "method": "Plane-wave PAW DFT in our DFT code, in neutral cells at the host's own lattice, with a Gaussian smearing of 0.1 eV and no vibrational terms. r²SCAN relaxed the atoms to about 0.025 eV/Å, and ran climbing-image elastic bands to 0.06, at the one k-point (¼, ¼, ¼) and without the program's default test that a top has only one unstable direction. Its energies are single points with a search for lower electronic states, on a shifted 2×2×2 mesh, with a smooth cutoff centred on 510 eV, and are extrapolated to no smearing. PBEsol and RPBE have the same structures, scaled to the host's volume in that functional, with no relaxation or search of their own, so a very low barrier can come out negative. They start from r²SCAN's state, or for a foreign guest from V to Ni afresh, with a moment on it.", "search": "The learned potential PET-MAD-S 1.6 let the guest fall, up to six times, to any lower state that it found within 2 Å or behind a barrier under 0.3 eV. It then pulled it in up to 16 directions until it rested in a well 2 Å or more away, and relaxed up to six of those paths. r²SCAN ran up to four of the lowest. From r²SCAN's start, another learned potential then made bands to up to 32 points around the guest, and r²SCAN ran up to three of the lowest. Where r²SCAN met a lower start, both searches proposed again from there, for up to six rounds in all. r²SCAN's lowest band from the last start that moves the guest 1.8 Å or more is given, with any that ends in a well preferred.", "definitions": "The solution energy is the cell's with the guest, less the host's and that of an atom of the guest's element. Where the host relaxed to a lower state once the guest was taken out, that state is the reference (host_settled_by_eV). The barrier is the path's top over its start, and the top over the element is the sum of those two. Any settling of the glass along the path counts in its top and end. An element's reference is its crystal, relaxed in each functional: hexagonal close-packed Re. A rate is (kT/h) exp(−barrier/kT), with that prefactor assumed, for a guest that is already at the start. It ignores the hop back, and so is no rate of diffusion. Neighbours lie within 0.45 Å of the sum of the two covalent radii. Charges and volumes are Bader's, and are null where the program warned of unstable basins at or beside the guest, and for Be, whose charges proved erratic. Moments are Hirshfeld's, and in a host that is otherwise no magnet a small one on the cell alone may be an artefact. atoms_near lists those within 3.6 Å of the guest, by their x, y and z from it in Å. band is at the one k-point, and gives each image's distance of the guest from its start in Å, and its energy in eV. Of the other bands, an unfinished one was usually stopped as too high, so its top is no saddle, and one to no well ends under 0.05 eV below its top. band's_warnings are the program's own codes. estimated_change_at_a_relaxed_volume_eV comes from the pressures and the bulk modulus, and isn't included in any value.", "lab_check": "This missed its check. In 16 scored cases in glasses of metals alone, the main method's mean barrier was on average 48% from the measured activation energy of diffusion (Hahn et al., 1987; Dörner and Mehrer, 1991; Sharma et al., 1994; Faupel et al., 2003; Rigoni et al., 2024), and too low in all, where our mark was 20%. So these single hops' barriers and rates shouldn't be taken for those of long-range diffusion. Changes between guests in one glass were off by a mean of 0.18 eV, or 65% of their measured size, and 8 of the 8 over 0.3 eV had the right sign. Ag's mean barrier in CuZr was 32% over a doubtful measurement that we had set aside beforehand. No solution energy was checked.", "known_errors": "Sites differ, so in nitrides and carbides a case's mean solution energy has a standard error of about 0.24 eV (34% of its typical size), and its mean barrier one of 0.23 eV (18%). In other hosts those are 0.16 eV (26%) and 0.18 eV (16%). A missed path leaves a barrier too high, and a missed site leaves a solution energy too high and usually its barrier too low. A settling of the glass that no run exposed counts as binding, and leaves a solution energy too low. The later rounds of the search lowered the first round's top by over 0.1 eV in 161 of 791 voids. In 5% of hops the motion across the top is chiefly the host's, so the barrier of the guest's own step may differ. In 15 cases, a search twice as hard from another seed moved 90 solution energies by a mean of 0.24 eV (31% of their mean size): 22 down and 14 up by over 0.1 eV, and at worst by 2.0. It moved 88 barriers by a mean of 0.29 eV (22% of their mean size): 22 down and 24 up by over 0.1 eV, and at worst by 2.5. It moved those 15 cases' mean barriers by a mean of 0.16 eV (12% of their mean size). Going from the one k-point to the mesh moved 1309 barriers of voids and vacancies by a mean of 0.05 eV (5% of their mean size), and a 3×3×3 mesh then moved 16 voids' barriers by a mean of 0.02 eV (1% of their mean size). VASP's r²SCAN, on the same structures, differed from 23 barriers by a mean of 0.005 eV (0.5% of their mean size). The test of a top's order left 13 voids' barriers unchanged, 12 of them in metallic glasses. Three more, in trial cells of nitrides, gave no comparison, as the repeat found a lower start. No larger cell was tried.", "the_host": {"cells": "3 periodic cells with no surface, chosen from four or five for a low energy and no strong Bragg peak, though so small a cell can be partly ordered or demixed. Learned potentials quenched them from the melt (NEP89, under 1 GPa, at about 1 and 6 K/ps). The learned PET-MAD-S 1.6 annealed each briefly and kept whichever of 530 or more local disturbances, swaps of unlike atoms among them, lowered it, and r²SCAN relaxed it to about zero stress. Such a glass can still settle further, and a deposited film can be more porous, less pure or crystalline.", "atoms_in_a_cell": {"Cu": 50, "Zr": 50}, "in_r²SCAN_without_spin": {"density_g_cm3": 7.39, "one_cell's_rough_bulk_modulus_GPa": 120}}, "over_the_voids": {"solution_energy_eV": {"count": 6, "mean": {"r²SCAN": 0.22, "PBEsol": 0.32, "RPBE": 0.24}, "r²SCAN's_range": [0.02, 0.47], "r²SCAN's_standard_error": 0.07, "methods'_agreement_beyond_0.05_eV": {"on_each_member's_sign": {"agree": 4, "disagree": 0, "too_close_to_tell": 2}, "on_each_pair's_order": {"agree": 10, "disagree": 2, "too_close_to_tell": 3}}}, "barrier_eV": {"count": 6, "mean": {"RPBE": 0.76}, "r²SCAN's_range": [0.6, 1.18], "r²SCAN's_standard_error": 0.1, "methods'_agreement_beyond_0.05_eV": {"on_each_member's_sign": {"agree": 6, "disagree": 0}, "on_each_pair's_order": {"agree": 11, "disagree": 0, "too_close_to_tell": 4}}}, "top_over_the_element_eV": {"count": 6, "mean": {"r²SCAN": 1.04, "PBEsol": 1.14, "RPBE": 1.0}, "r²SCAN's_range": [0.66, 1.38], "r²SCAN's_standard_error": 0.1, "methods'_agreement_beyond_0.05_eV": {"on_each_member's_sign": {"agree": 6, "disagree": 0}, "on_each_pair's_order": {"agree": 13, "disagree": 1, "too_close_to_tell": 1}}}}, "voids": [{"cell": 1, "solution_energy_eV": {"r²SCAN": 0.07, "PBEsol": 0.21, "RPBE": 0.02}, "barrier_eV": {"r²SCAN": 0.86, "RPBE": 0.84}, "top_over_the_element_eV": {"r²SCAN": 0.93, "PBEsol": 1.0, "RPBE": 0.87}, "end_over_start_eV": {"r²SCAN": 0.77, "PBEsol": 0.69, "RPBE": 0.77}, "log10_of_the_hop's_rate_per_s": {"100 °C": {"r²SCAN": 1.3, "PBEsol": 2.2, "RPBE": 1.5, "spread": 0.9}, "400 °C": {"r²SCAN": 6.7, "PBEsol": 7.2, "RPBE": 6.8, "spread": 0.5}}, "in_r²SCAN": {"start's_distance_from_the_void_Å": 0.3, "at_the_start": {"neighbours": {"Cu": {"count": 1, "shortest_Å": 3.03, "mean_Å": 3.03}, "Zr": {"count": 8, "shortest_Å": 2.56, "mean_Å": 2.78}}, "charge_e": -2.45, "volume_Å³": 27.8, "moment_μB": 0.0}, "host_atoms_displaced_over_1_Å_at_the_start": {}, "rise_in_the_cell's_pressure_on_insertion_GPa": 1.34, "estimated_change_at_a_relaxed_volume_eV": {"solution_energy": -0.08, "barrier": 0.01}, "at_the_top": {"neighbours": {"Cu": {"count": 3, "shortest_Å": 2.88, "mean_Å": 2.99}, "Zr": {"count": 7, "shortest_Å": 2.48, "mean_Å": 2.77}}, "charge_e": -2.04, "volume_Å³": 26.5, "moment_μB": 0.0}, "moving_most_across_the_top": "the guest", "at_the_end": {"neighbours": {"Cu": {"count": 3, "shortest_Å": 2.67, "mean_Å": 2.75}, "Zr": {"count": 7, "shortest_Å": 2.44, "mean_Å": 2.86}}, "charge_e": null, "moment_μB": 0.0}, "jump_Å": 2.23, "neighbours_left_behind": 4, "other_atoms_that_moved_over_1_Å": [], "band": [[0.0, 0.0], [0.3, 0.1], [0.7, 0.29], [1.0, 0.52], [1.3, 0.72], [1.9, 0.92], [2.1, 0.88], [2.2, 0.86]], "other_bands'_tops_eV": ["1.15", "1.22", "1.33", "1.22 (unfinished)", "1.33 (unfinished)"], "moved_with_spin": false, "rise_in_the_cell's_pressure_from_start_to_top_GPa": -0.1}}, {"cell": 1, "took_the_site_of_a_host_atom": "Zr", "solution_energy_eV": {"r²SCAN": 0.2, "PBEsol": 0.47, "RPBE": 0.3}, "barrier_eV": {"r²SCAN": 1.18, "PBEsol": 1.1, "RPBE": 1.0}, "top_over_the_element_eV": {"r²SCAN": 1.38, "PBEsol": 1.57, "RPBE": 1.3}, "end_over_start_eV": {"r²SCAN": 0.42, "PBEsol": 0.3, "RPBE": 0.34}, "log10_of_the_hop's_rate_per_s": {"100 °C": {"r²SCAN": -3.0, "PBEsol": -2.0, "RPBE": -0.6, "spread": 2.4}, "400 °C": {"r²SCAN": 4.3, "PBEsol": 4.9, "RPBE": 5.6, "spread": 1.3}}, "in_r²SCAN": {"start's_distance_from_the_void_Å": 1.8, "at_the_start": {"neighbours": {"Cu": {"count": 4, "shortest_Å": 2.75, "mean_Å": 2.81}, "Zr": {"count": 7, "shortest_Å": 2.55, "mean_Å": 2.88}}, "charge_e": -1.58, "volume_Å³": 24.2, "moment_μB": 0.0, "atoms_near": "Zr -2.46 -0.65 0.15; Zr 2.60 0.37 -0.06; Zr -0.72 -0.17 2.60; Cu -1.77 1.89 -0.94; Cu 1.67 -1.42 1.70; Cu 1.04 2.07 -1.62; Cu -1.30 -1.91 -1.75; Zr -0.04 -2.99 0.52; Zr -0.77 0.47 -2.91; Zr -0.14 2.95 0.73; Zr 1.52 -2.05 -1.80; Cu -2.46 1.62 1.54"}, "host_atoms_displaced_over_1_Å_at_the_start": {"Cu": 3, "Zr": 3}, "rise_in_the_cell's_pressure_on_insertion_GPa": 1.15, "estimated_change_at_a_relaxed_volume_eV": {"solution_energy": -0.06, "barrier": -0.04}, "at_the_top": {"neighbours": {"Cu": {"count": 2, "shortest_Å": 2.49, "mean_Å": 2.86}, "Zr": {"count": 7, "shortest_Å": 2.51, "mean_Å": 2.82}}, "charge_e": -1.76, "volume_Å³": 26.0, "moment_μB": 0.0, "atoms_near": "Cu 1.54 -1.96 -0.08; Zr -1.96 -0.11 1.57; Zr 2.11 0.38 -1.49; Zr 1.36 1.82 1.38; Zr -2.28 -0.50 -1.36; Zr -0.74 2.74 -0.59; Zr 0.71 -1.45 2.52; Cu 2.93 -0.42 1.28; Zr -0.58 -3.20 -0.80; Cu 0.39 1.89 -3.03"}, "moving_most_across_the_top": "the guest", "at_the_end": {"neighbours": {"Cu": {"count": 5, "shortest_Å": 2.65, "mean_Å": 2.82}, "Zr": {"count": 6, "shortest_Å": 2.54, "mean_Å": 2.74}}, "charge_e": -1.53, "volume_Å³": 22.7, "moment_μB": 0.0, "cell's_moment_μB": 0.0}, "jump_Å": 2.33, "neighbours_left_behind": 6, "other_atoms_that_moved_over_1_Å": ["Zr 2.0", "Cu 1.7", "Zr 1.1"], "band": [[0.0, 0.0], [0.3, 0.22], [0.8, 0.52], [1.1, 0.88], [1.6, 1.2], [1.9, 1.16], [2.1, 0.92], [2.2, 0.64], [2.3, 0.52], [2.3, 0.44]], "other_bands'_tops_eV": ["1.20", "1.20", "1.42 (unfinished)", "1.67 (unfinished)", "2.01 (unfinished)"], "moved_with_spin": false, "rise_in_the_cell's_pressure_from_start_to_top_GPa": 0.36}}, {"cell": 2, "solution_energy_eV": {"r²SCAN": 0.18, "PBEsol": 0.23, "RPBE": 0.18}, "end_over_start_eV": {"PBEsol": 0.35, "RPBE": 0.23}, "log10_of_the_hop's_rate_per_s": {"100 °C": {"r²SCAN": -0.8, "PBEsol": -1.9, "RPBE": -1.0, "spread": 1.1}, "400 °C": {"r²SCAN": 5.5, "PBEsol": 5.0, "RPBE": 5.5, "spread": 0.5}}, "in_r²SCAN": {"start's_distance_from_the_void_Å": 0.5, "at_the_start": {"neighbours": {"Cu": {"count": 4, "shortest_Å": 2.56, "mean_Å": 2.8}, "Zr": {"count": 7, "shortest_Å": 2.54, "mean_Å": 2.87}}, "charge_e": null, "moment_μB": 0.0, "cell's_moment_μB": 1.6, "atoms_near": "Zr -0.84 0.93 2.20; Cu -0.20 -1.69 1.91; Zr 2.10 -1.30 -0.81; Cu -0.72 -1.08 -2.26; Zr 0.76 1.31 -2.30; Zr 2.03 1.77 0.74; Zr -2.26 1.49 -0.87; Zr -2.38 -1.68 -0.10; Cu -0.24 2.96 0.09; Cu -0.08 -3.00 -0.53"}, "host_atoms_displaced_over_1_Å_at_the_start": {}, "rise_in_the_cell's_pressure_on_insertion_GPa": 0.92, "estimated_change_at_a_relaxed_volume_eV": {"solution_energy": -0.04, "barrier": -0.03}, "at_the_top": {"neighbours": {"Cu": {"count": 1, "shortest_Å": 2.41, "mean_Å": 2.41}, "Zr": {"count": 8, "shortest_Å": 2.55, "mean_Å": 2.92}}, "charge_e": -2.09, "volume_Å³": 27.1, "moment_μB": 0.0, "cell's_moment_μB": 1.1, "atoms_near": "Cu -0.76 1.22 1.93; Zr 0.33 -1.00 -2.32; Zr 1.92 -0.15 1.70; Zr -2.42 -0.80 -0.65; Zr 1.89 1.65 -1.01; Zr -1.00 1.87 -2.04; Zr -1.08 -1.53 2.27; Zr 1.13 -3.08 0.10; Cu -2.61 2.07 0.06"}, "moving_most_across_the_top": "the guest", "at_the_end": {"neighbours": {"Cu": {"count": 3, "shortest_Å": 2.59, "mean_Å": 2.88}, "Zr": {"count": 8, "shortest_Å": 2.71, "mean_Å": 2.85}}, "charge_e": -2.13, "volume_Å³": 26.2, "moment_μB": 0.0, "cell's_moment_μB": 0.9}, "jump_Å": 3.06, "neighbours_left_behind": 6, "other_atoms_that_moved_over_1_Å": ["Cu 2.4", "Zr 1.3"], "band": [[0.0, 0.0], [0.1, 0.27], [0.1, 0.43], [0.2, 0.27], [0.9, 0.73], [1.6, 0.75], [2.3, 1.01], [2.9, 0.59], [3.0, 0.38], [3.0, 0.5], [3.1, 0.32]], "other_bands'_tops_eV": ["1.07", "0.82 (to no well)", "1.25 (unfinished)", "1.40 (unfinished)", "1.53 (unfinished)"], "moved_with_spin": false, "rise_in_the_cell's_pressure_from_start_to_top_GPa": 0.33}}, {"cell": 2, "solution_energy_eV": {"r²SCAN": 0.47, "PBEsol": 0.31, "RPBE": 0.33}, "barrier_eV": {"r²SCAN": 0.62, "PBEsol": 0.66}, "top_over_the_element_eV": {"r²SCAN": 1.09, "PBEsol": 0.98, "RPBE": 0.86}, "end_over_start_eV": {"r²SCAN": 0.52, "PBEsol": 0.71, "RPBE": 0.59}, "log10_of_the_hop's_rate_per_s": {"100 °C": {"r²SCAN": 4.5, "PBEsol": 4.0, "RPBE": 5.7, "spread": 1.7}, "400 °C": {"r²SCAN": 8.5, "PBEsol": 8.2, "RPBE": 9.2, "spread": 1.0}}, "host_settled_by_eV": {"r²SCAN": 0.06}, "in_r²SCAN": {"start's_distance_from_the_void_Å": 4.3, "at_the_start": {"neighbours": {"Cu": {"count": 3, "shortest_Å": 2.47, "mean_Å": 2.81}, "Zr": {"count": 7, "shortest_Å": 2.66, "mean_Å": 2.84}}, "charge_e": -1.99, "volume_Å³": 26.4, "moment_μB": 0.0, "cell's_moment_μB": 1.1}, "host_atoms_displaced_over_1_Å_at_the_start": {"Cu": 2, "Zr": 1}, "rise_in_the_cell's_pressure_on_insertion_GPa": 0.67, "estimated_change_at_a_relaxed_volume_eV": {"solution_energy": -0.02, "barrier": -0.02}, "at_the_top": {"neighbours": {"Cu": {"count": 3, "shortest_Å": 2.52, "mean_Å": 2.73}, "Zr": {"count": 6, "shortest_Å": 2.5, "mean_Å": 2.74}}, "charge_e": -1.77, "volume_Å³": 24.9, "moment_μB": 0.0, "cell's_moment_μB": 1.8}, "moving_most_across_the_top": "Cu, 2.5 Å from the guest", "at_the_end": {"neighbours": {"Cu": {"count": 4, "shortest_Å": 2.5, "mean_Å": 2.76}, "Zr": {"count": 8, "shortest_Å": 2.78, "mean_Å": 2.96}}, "charge_e": -1.73, "volume_Å³": 25.1, "moment_μB": 0.0, "cell's_moment_μB": 2.1}, "jump_Å": 3.67, "neighbours_left_behind": 7, "other_atoms_that_moved_over_1_Å": ["Cu 2.6", "Cu 1.7", "Zr 1.2"], "band": [[0.0, 0.0], [0.6, 0.34], [1.1, 0.57], [1.4, 0.46], [1.9, 0.21], [2.0, 0.12], [2.2, 0.37], [2.5, 0.56], [2.9, 0.5], [3.3, 0.51], [3.7, 0.41]], "band's_warnings": ["neb_end_point"], "other_bands'_tops_eV": ["0.66", "0.66", "1.16 (unfinished)", "1.46 (unfinished)", "1.46 (unfinished)"], "moved_with_spin": false, "rise_in_the_cell's_pressure_from_start_to_top_GPa": 0.21}}, {"cell": 3, "solution_energy_eV": {"r²SCAN": 0.39, "PBEsol": 0.62, "RPBE": 0.59}, "barrier_eV": {"r²SCAN": 0.6, "PBEsol": 0.54, "RPBE": 0.45}, "top_over_the_element_eV": {"r²SCAN": 1.0, "PBEsol": 1.16, "RPBE": 1.04}, "end_over_start_eV": {"r²SCAN": 0.42, "PBEsol": 0.34, "RPBE": 0.24}, "log10_of_the_hop's_rate_per_s": {"100 °C": {"r²SCAN": 4.7, "PBEsol": 5.6, "RPBE": 6.9, "spread": 2.2}, "400 °C": {"r²SCAN": 8.6, "PBEsol": 9.1, "RPBE": 9.8, "spread": 1.2}}, "in_r²SCAN": {"start's_distance_from_the_void_Å": 1.1, "at_the_start": {"neighbours": {"Cu": {"count": 6, "shortest_Å": 2.48, "mean_Å": 2.84}, "Zr": {"count": 6, "shortest_Å": 2.63, "mean_Å": 2.8}}, "charge_e": null, "moment_μB": 0.0, "cell's_moment_μB": 2.2}, "host_atoms_displaced_over_1_Å_at_the_start": {"Cu": 1}, "rise_in_the_cell's_pressure_on_insertion_GPa": 1.24, "estimated_change_at_a_relaxed_volume_eV": {"solution_energy": -0.07, "barrier": 0.0}, "at_the_top": {"neighbours": {"Cu": {"count": 2, "shortest_Å": 2.59, "mean_Å": 2.63}, "Zr": {"count": 7, "shortest_Å": 2.56, "mean_Å": 2.87}}, "charge_e": null, "moment_μB": 0.0, "cell's_moment_μB": 1.7, "atoms_near": "Zr -0.19 2.52 -0.42; Cu 0.09 -0.21 2.58; Zr 1.54 -2.15 -0.01; Cu -2.02 0.77 1.56; Zr 2.15 0.71 -1.53; Zr -2.42 -1.26 -0.32; Zr -1.04 0.41 -2.52; Zr 2.28 1.13 1.52; Cu -1.93 -1.68 2.28"}, "moving_most_across_the_top": "the guest", "at_the_end": {"neighbours": {"Cu": {"count": 3, "shortest_Å": 2.71, "mean_Å": 3.04}, "Zr": {"count": 9, "shortest_Å": 2.57, "mean_Å": 2.99}}, "charge_e": null, "moment_μB": 0.0, "cell's_moment_μB": 1.8}, "jump_Å": 2.41, "neighbours_left_behind": 6, "other_atoms_that_moved_over_1_Å": ["Zr 2.3", "Cu 1.2", "Zr 1.2"], "band": [[0.0, 0.0], [0.2, 0.16], [0.8, 0.33], [1.4, 0.53], [1.9], [2.2, 0.63], [2.4, 0.52]], "other_bands'_tops_eV": ["0.92", "1.51", "1.56", "1.30 (unfinished)", "1.31 (unfinished)"], "moved_with_spin": false, "rise_in_the_cell's_pressure_from_start_to_top_GPa": -0.05}}, {"cell": 3, "solution_energy_eV": {"r²SCAN": 0.02, "PBEsol": 0.08, "RPBE": 0.0}, "barrier_eV": {"r²SCAN": 0.64, "PBEsol": 0.72, "RPBE": 0.71}, "top_over_the_element_eV": {"r²SCAN": 0.66, "PBEsol": 0.8, "RPBE": 0.71}, "end_over_start_eV": {"r²SCAN": 0.48, "PBEsol": 0.62, "RPBE": 0.56}, "log10_of_the_hop's_rate_per_s": {"100 °C": {"r²SCAN": 4.3, "PBEsol": 3.2, "RPBE": 3.3, "spread": 1.1}, "400 °C": {"r²SCAN": 8.4, "PBEsol": 7.8, "RPBE": 7.8, "spread": 0.6}}, "in_r²SCAN": {"start's_distance_from_the_void_Å": 0.9, "at_the_start": {"neighbours": {"Cu": {"count": 3, "shortest_Å": 2.72, "mean_Å": 2.87}, "Zr": {"count": 8, "shortest_Å": 2.53, "mean_Å": 2.89}}, "charge_e": null, "moment_μB": 0.0, "cell's_moment_μB": 1.5, "atoms_near": "Zr 0.27 0.64 -2.43; Zr 0.66 0.81 2.34; Zr 0.79 -2.34 1.06; Zr -2.49 0.71 0.83; Cu 0.42 -2.04 -1.74; Cu -1.05 2.37 -0.84; Zr 2.71 -0.29 -0.39; Zr -2.10 -2.26 -0.33; Zr 1.52 2.71 -0.18; Cu -2.44 0.61 -1.93; Cu -0.90 3.13 1.50"}, "host_atoms_displaced_over_1_Å_at_the_start": {}, "rise_in_the_cell's_pressure_on_insertion_GPa": 1.1, "estimated_change_at_a_relaxed_volume_eV": {"solution_energy": -0.05, "barrier": 0.0}, "at_the_top": {"neighbours": {"Cu": {"count": 3, "shortest_Å": 2.74, "mean_Å": 2.97}, "Zr": {"count": 8, "shortest_Å": 2.56, "mean_Å": 2.92}}, "charge_e": -1.95, "volume_Å³": 26.5, "moment_μB": 0.0, "cell's_moment_μB": 1.6, "atoms_near": "Zr -1.38 1.93 0.96; Zr -0.49 -2.32 -1.17; Zr 2.16 -1.50 0.66; Cu -1.04 1.61 -1.96; Zr -0.22 -0.54 2.73; Zr 1.78 1.18 -1.94; Zr 1.91 1.48 1.58; Cu 0.45 2.97 -0.66; Cu 1.95 -1.37 -1.95; Zr -2.93 -0.19 -1.43; Cu -1.51 -2.72 1.44; Zr -3.04 -0.62 1.82"}, "moving_most_across_the_top": "Zr, 2.6 Å from the guest", "at_the_end": {"neighbours": {"Cu": {"count": 3, "shortest_Å": 2.52, "mean_Å": 2.72}, "Zr": {"count": 7, "shortest_Å": 2.61, "mean_Å": 2.84}}, "charge_e": null, "moment_μB": 0.0, "cell's_moment_μB": 1.7}, "jump_Å": 3.47, "neighbours_left_behind": 7, "other_atoms_that_moved_over_1_Å": ["Zr 1.8", "Cu 1.2"], "band": [[0.0, 0.0], [0.7, 0.29], [1.1, 0.27], [1.3, 0.58], [1.6], [2.0, 0.74], [2.6, 0.69], [2.6, 0.29], [3.4, 0.23], [3.4, 0.64], [3.5, 0.56]], "band's_warnings": ["neb_end_point"], "other_bands'_tops_eV": ["0.82", "1.42", "1.44", "1.44 (to no well)", "1.44 (unfinished)"], "moved_with_spin": false, "rise_in_the_cell's_pressure_from_start_to_top_GPa": -0.04}}], "run_times": ["a search for paths on the learned potential PET-MAD-S 1.6 (101 atoms): 1,858 s on 16 vCPUs (Intel Xeon).", "r²SCAN relaxations and elastic bands in our DFT code, for a guest in a void, 12 runs (101 atoms): 62 to 162 s each on one H100.", "searches for saddles and their ends with a learned potential, and not DFT, 6 runs (101 atoms): 52 to 114 s each on one shared H100.", "searches for lower electronic states, and single points in r²SCAN, PBEsol and RPBE, in our DFT code, 8 runs (100 to 101 atoms): 48 to 398 s each on one H100.", "r²SCAN relaxation of an element's crystal in our DFT code (2 atoms): 13 s on 8 vCPUs (AMD EPYC).", "PBEsol relaxation of an element's crystal in our DFT code (2 atoms): 9 s on 8 vCPUs (AMD EPYC).", "RPBE relaxation of an element's crystal in our DFT code (2 atoms): 10 s on 8 vCPUs (AMD EPYC).", "searches for lower electronic states, and single points in r²SCAN, PBEsol and RPBE, in our DFT code, 2 runs (100 atoms): 63 to 140 s each on one H200."]}